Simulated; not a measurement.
{"formula": "La2CoAgC", "space_group": "P4/mmm", "property": "magnetic ordering temperature, exchange couplings and magnons", "method": {"name": "r²SCAN linear response, with a classical Monte Carlo", "program": "The DFT code and UppASD 6.0.2"}, "notes": ["The spins are turned slightly, with all the electrons free to relax, and the energy is mapped on E = −Σ J e·e over pairs of unit vectors, so a positive J favours parallel spins.", "The Curie–Weiss temperature is much rougher than an ordering temperature, and can have the wrong sign where couplings compete.", "A coupling's neighbours are the number of such pairs that an atom of its first site has, on average.", "The remaining notes are on the crystal's structure and ground state.", "r²SCAN can give a metal moments that are too large, or that the real one lacks, and can choose the wrong order."], "caution": "Some of these results are doubtful; see the notes after them.", "values": {"neel_temperature_K": 274, "mean_field_temperature_K": 519, "curie_weiss_temperature_K": -428, "model_keeps_the_order": true, "magnon_bandwidth_meV": 343, "mean_spins_by_hirshfeld_partitioning_μB": {"Co": 1.16}, "chief_couplings": [{"pair": "Co–Co", "distance_Å": 3.65, "neighbours": 2, "spins": "opposed", "J_meV": -52.1}, {"pair": "Co–Co", "distance_Å": 5.41, "neighbours": 4, "spins": "parallel", "J_meV": 7.6}, {"pair": "Co–Co", "distance_Å": 7.31, "neighbours": 2, "spins": "parallel", "J_meV": 3.9}, {"pair": "Co–Co", "distance_Å": 7.64, "neighbours": 4, "spins": "parallel", "J_meV": -5.1}, {"pair": "Co–Co", "distance_Å": 8.47, "neighbours": 8, "spins": "opposed", "J_meV": -1.9}, {"pair": "Co–Co", "distance_Å": 9.09, "neighbours": 8, "spins": "parallel", "J_meV": -1.2}]}, "structure": {"cell": {"a": 5.405, "c": 3.654}, "sites": [["La", "2e", 0, 0.5, 0.5], ["Co", "1a", 0, 0, 0], ["Ag", "1c", 0.5, 0.5, 0], ["C", "1b", 0, 0, 0.5]], "relaxed_in": "r²SCAN", "starting_structure": "a calculated one from the Open Quantum Materials Database"}, "ground_state": {"method": "r²SCAN", "program": "dft", "energy_above_hull_meV_per_atom": 0, "magnetic_order": "antiferromagnetic"}, "notes_on_the_results": {"notes": ["The state that began with all its spins parallel has lost its moments, and lies 47 meV per spin above this order in r²SCAN, which is far less than parallel spins do in the model. So its spins don't follow the model, and none of these values can be relied on.", "In this calculation it is a metal. The spins of Co are given the atoms' own moments, by Hirshfeld's partitioning, since the DFT code's figure for the moment that turns with each is much smaller, or of the other sign. The magnons depend on that choice, and are rough.", "All of one atom's couplings add up to: Co +134 meV. In such a sum each counts as positive where it favours this order. The model fades them out between 12 and 24 Å, and each sum is of the faded ones, though the chief couplings are given whole. In the model, parallel spins lie 122 meV per spin above this order, with the structure held.", "In the model this order is stable against every small turn, so no spiral, canting or other order lies lower.", "Moments this small change their size as they turn, which the model leaves out, so the temperatures may be wrong by a factor of two or more.", "The magnons are from linear spin-wave theory without anisotropy, and long waves travel at 150 km/s in the fastest direction. The long waves' speed in the slowest direction couldn't be settled. But the long waves depend too much on distant couplings for that to be given as a value. The higher magnons would be broadened by the electrons' spin flips. The model holds these small moments at a fixed size, so its magnons may be far off.", "The response is on a k-mesh of 567 points, with a smearing of 0.1 eV.", "A metal's distant couplings converge slowly. In our test on 142 metals of up to 16 atoms, by the force theorem, a k-mesh 1.5 times as fine, with the couplings faded out by 36 Å, changed the mean-field temperature by a median 1%. It changed those stiffnesses and magnon speeds that we would give as values by a median 3%, and one in ten by over 14%, and it reversed the order's stability against small turns in 9 of the metals."]}, "run_times": {"this_property": ["r²SCAN single point (10 atoms, 64 k-points, spin-polarised, light settings): 9 s on 4 vCPUs (AMD EPYC).", "r²SCAN single point with exchange couplings (10 atoms, 567 k-points, spin-polarised): 5.7 min on 8 vCPUs (Intel Xeon).", "UppASD, classical Heisenberg Monte Carlo temperature scan with the model's ground state and spin waves (2 spins and 528 couplings per cell, supercells of some thousands of spins): 4.5 min on 2 vCPUs (AMD EPYC).", "Together these used 55 vCPU-minutes."]}}